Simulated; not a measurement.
{"formula": "LaAuCd2", "space_group": "Cmcm", "property": "orbital make-up of the electronic states", "method": {"name": "r²SCAN, with Löwdin's projections of the states", "program": "our DFT code", "known_error": "In our tests on 61 crystals, our DFT code and VASP agreed within 0.05 eV on a centre and 1 point on a share nine times in ten, but another choice of orbitals often changes a share by 10 to 60% of itself, and typically moves a centre by 0.1 eV, or by 0.3 for an early metal's d and 0.7 for a metal's p."}, "notes": ["Our DFT code projects the states on free atoms' orbitals, made orthogonal by Löwdin's method, and our own script averages over energy, so counts and shares are approximate.", "A shell's centre is the mean energy of the middle 80% of its filled states, over all its element's atoms, and its marks are the means around their 10% and 90% points. Its count includes its share of the bonds, so a formally empty shell has one too.", "In our tests against measurement (in arXiv:1505.05245 and arXiv:2007.11150), r²SCAN put the d states of Zn and Cd 1.6 to 3.2 eV too high.", "Energies are from the Fermi level, and states are counted down to −12 eV, or −17 for La 5d and Cd 4d. A shell may have gaps between its marks, so its centre is a mean and needn't be a level. Weight in a distant band can pull a mark far out, and the centre too.", "Densities of states are of both spins, and are converged to about 5%, except beside narrow peaks and in dips. Those at the Fermi level are averaged over about 0.1 eV, so beside a steep edge they take in its tail.", "The d shell of La is wide enough to take in part of the neighbours' states, so its weight in the filled states and at the Fermi level can be too high.", "The f shell of La is empty in the free atom, so its count is mixed in from other states, and its weight in the filled states and at the Fermi level depends much on the projection.", "These states are calculated without spin–orbit coupling, which would split Au 5d."], "caution": "Some of these results are doubtful; see the notes after them.", "structure": {"cell": {"a": 4.641, "b": 10.417, "c": 8.019}, "sites": [["La", "4c", 0, 0.0721, 0.25], ["Au", "4c", 0, 0.7775, 0.25], ["Cd", "8f", 0, 0.3637, 0.0564]], "relaxed_in": "r²SCAN", "starting_structure": "a calculated one from the Open Quantum Materials Database"}, "values": {"filled_shells": {"La 5d": {"electrons_per_atom": 2.6, "centre_eV": -2.29, "lower_mark_eV": -6.0, "upper_mark_eV": -0.3}, "La 4f": {"electrons_per_atom": 0.2, "centre_eV": -1.71, "lower_mark_eV": -5.6, "upper_mark_eV": -0.2}, "Au 5d": {"electrons_per_atom": 9.6, "centre_eV": -5.03, "lower_mark_eV": -5.7, "upper_mark_eV": -4.3}, "Cd 4d": {"electrons_per_atom": 9.9, "centre_eV": -9.19, "lower_mark_eV": -9.5, "upper_mark_eV": -8.8}}, "states_at_the_fermi_level_per_eV_per_atom": 0.51, "mean_states_per_eV_per_atom_in_ranges_from_the_fermi_level": {"−1.5 to 0 eV": 0.45, "−0.3 to 0 eV": 0.46, "0 to 0.3 eV": 0.6, "0 to 1.5 eV": 0.66}, "shares_at_the_fermi_level_percent": {"La 5d": 49, "La 4f": 6, "Au 5d": 2, "Cd 4d": 1, "the rest": 42}, "states_at_the_fermi_level_per_eV_per_atom_of_its_element": {"La 5d": 1.0, "La 4f": 0.12, "Au 5d": 0.042, "Cd 4d": 0.009}}, "ground_state": {"method": "r²SCAN", "program": "our DFT code", "energy_above_hull_meV_per_atom": 0, "magnetic_order": "none"}, "notes_on_the_results": {"notes": ["Within 1.5 eV of the Fermi level the density of states, per eV and atom and averaged over about 0.1 eV, is highest (1.44) at the upper end of that range. Within 1.5 eV of the Fermi level it is lowest (0.23) at +0.80 eV.", "The rest of the states lies in shells that aren't named, such as most elements' outer s, or in no orbital, as between the atoms. At the Fermi level it is so large that the named shells are a poor description. Most metals' empty p shells aren't projected on, so their neighbours' counts and shares take in part of that weight."]}, "run_times": {"this_property": ["Our DFT code, r²SCAN single point with density of states (8 atoms, 405 k-points, 2,048-point k-mesh for the density of states): 38 s on 16 vCPUs (Intel Xeon)."]}}